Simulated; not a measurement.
{"formula": "Cs3RbCd2Cl8", "space_group": "P-3m1", "property": "relaxed structure and formation energy", "method": {"name": "r²SCAN+rVV10", "program": "dft"}, "notes": ["A learned potential took the relaxation's first steps, and DFT finished it. No distortion of lower symmetry was looked for, except any that an order of spins or orbitals brings, so the crystal may be unstable against one.", "The hull is built from a list of measured and predicted phases of these elements, in the same method. Most of those were relaxed by a learned potential and then loosely by DFT, which in a few left the potential's cell as it was.", "A label such as Cs1 counts that element's sites, in the structure's order.", "The formation energy is relative to bcc Cs, bcc Rb, hcp Cd and Cl₂ molecules.", "Our list of phases has no other structure of this formula, so none was compared.", "The gap of a halide in r²SCAN+rVV10 is typically 25 to 35% too narrow, by our tests."], "values": {"formation_energy_eV_per_atom": -1.902, "energy_above_hull_meV_per_atom": 97, "cohesive_energy_eV_per_atom": 3.07, "band_gap_eV": 4.71, "gap_is_direct": true, "least_direct_gap_eV": 4.71, "density_g_per_cm3": 3.26, "volume_Å3_per_atom": 36.16, "magnetic_order": "none", "dimensions_of_bonding": 3, "is_polar": false, "nearest_neighbours_Å": {"Cd–Cl": 2.39, "Rb–Cl": 3.04, "Cs–Cl": 3.26}, "neighbours": {"Cs1": "6 Cl at 3.69 Å", "Cs2": "10 Cl (1 at 3.26, 3 at 3.79 and 6 at 3.96 Å)", "Rb": "6 Cl at 3.04 Å [RbCl₆ octahedron, angles 80 to 100°]", "Cd": "4 Cl (1 at 2.39 and 3 at 2.48 Å) [CdCl₄ tetrahedron, angles 99 to 118°]", "Cl1": "1 Cd at 2.39 Å and 1 Cs at 3.26 Å", "Cl2": "1 Cd at 2.48 Å, 1 Rb at 3.04 Å and 4 Cs (1 at 3.69, 1 at 3.79 and 2 at 3.96 Å)"}, "lowest_mixture_of_other_formulas": [{"formula": "Cs3Cd2Cl7", "space_group": "I4/mmm", "share_of_atoms": 0.429, "formation_energy_eV_per_atom": -1.95, "structure_is_from": "Alexandria"}, {"formula": "Cs2CdCl4", "space_group": "I4/mmm", "share_of_atoms": 0.375, "formation_energy_eV_per_atom": -2.007}, {"formula": "Rb4CdCl6", "space_group": "R-3c", "share_of_atoms": 0.196, "formation_energy_eV_per_atom": -2.092, "structure_is_from": "the Materials Project"}], "energy_above_that_mixture_meV_per_atom": 97}, "structure": {"cell": {"a": 7.673, "c": 9.931}, "sites": [["Cs", "1a", 0, 0, 0], ["Cs", "2d", "1/3", "2/3", 0.3937], ["Rb", "1b", 0, 0, 0.5], ["Cd", "2d", "1/3", "2/3", 0.8242], ["Cl", "2d", "1/3", "2/3", 0.0654], ["Cl", "6i", 0.1694, 0.8306, 0.7056]], "relaxed_in": "r²SCAN+rVV10", "before_relaxation": {"source": "a calculated one from the Alexandria database", "space_group": "P-3m1", "cell": {"a": 8.087, "c": 9.985}, "sites": [["Cs", "1a", 0, 0, 0], ["Cs", "2d", "1/3", "2/3", 0.3859], ["Rb", "1b", 0, 0, 0.5], ["Cd", "2d", "1/3", "2/3", 0.8111], ["Cl", "2d", "1/3", "2/3", 0.0544], ["Cl", "6i", 0.1728, 0.8272, 0.7001]]}}, "notes_on_the_results": {"notes": ["No moments survive from a start with parallel spins.", "The band gap is direct, at Γ."], "on_the_method": {"known_error": "On compounds with a large volume per atom in our tests, it missed measured formation enthalpies by 0.06 eV per atom and volumes by 1.7% on average. Its competing phases and elements may have used any of our builds. Put on one zero, their energies agreed within 0.13 meV per atom in nine of ten, but about one magnetic run in fifty ended in another state."}}, "run_times": {"relaxation_and_ground_state": ["The learned potential PET-MAD, first guess at the structure, which DFT may not use (14 atoms): 11 s on 4 vCPUs (Intel Xeon).", "r²SCAN+rVV10 single point (14 atoms, 18 k-points, spin-polarised): 15 s on 4 vCPUs (Intel Xeon).", "r²SCAN+rVV10 relaxation (14 atoms, 18 k-points, 7 steps): 28 s on 4 vCPUs (Intel Xeon).", "r²SCAN+rVV10 relaxation (14 atoms, 100 k-points, 2 steps): 7 s on 16 vCPUs (Intel Xeon).", "r²SCAN+rVV10 single point with band energies (14 atoms, 18 k-points, bands at 24 k-points): 8 s on 16 vCPUs (Intel Xeon).", "r²SCAN+rVV10 single point with band energies (14 atoms, 18 k-points, bands at 3 k-points): 9 s on 4 vCPUs (Intel Xeon).", "Together these used 8.2 vCPU-minutes."]}}